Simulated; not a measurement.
{"formula": "Mg2Ir3Sn", "space_group": "Cmmm", "property": "optical response and colour of a metal", "method": {"name": "r²SCAN", "program": "dft", "known_error": "In our tests on 21 metals, its reflectance near 633 nm missed the measured one by 4 percentage points in the median, but by 19 to 28 in copper, TiN and AuAl₂, and in an earlier test by 38 in VN."}, "notes": ["The spectrum is that of independent particles, without local fields or spin–orbit coupling. The free electrons' damping isn't calculated, but taken as 0.1 eV. The transitions between bands are smeared by 0.1 eV, and their lifetimes, which would smooth peaks and dips, are left out.", "A reflectance is a flat surface's at normal incidence, and the colour is that of its mirror reflection in daylight. They and ε are means over polarisations. The film is free-standing and has that mean ε, and the sunlight is AM1.5G. The sphere is far smaller than the wavelength, and a value for a range is a mean over photon energy.", "The lowest plasmon is taken as the first energy at which ε₁ rises through zero with an ε₂ under 2, or under 5 if that zero is sharp. The strongest peak of energy loss can lie far higher. Over 8 eV ε₁ often grazes zero, so the plasmon can be many eV wide, and another zero could have counted. Its energy hasn't been tested against measurement."], "structure": {"cell": {"a": 4.422, "b": 13.228, "c": 3.158}, "sites": [["Mg", "4i", 0, 0.3298, 0], ["Ir", "2c", 0.5, 0, 0.5], ["Ir", "4j", 0, 0.1654, 0.5], ["Sn", "2a", 0, 0, 0]], "relaxed_in": "r²SCAN", "starting_structure": "a calculated one from the Alexandria database"}, "values": {"unscreened_plasma_energy_of_free_electrons_eV": 5.71, "least_unscreened_plasma_energy_over_polarisations_eV": 5.55, "polarisation_of_plasmon_and_onset": "none, as they are those of the mean ε", "lowest_plasmon_eV": 18.37, "interband_onset_eV": null, "reflectance_percent": {"450 nm": 48, "550 nm": 51, "633 nm": 52, "650 nm": 52}, "permittivity_at_633_nm": {"ε1": -0.44, "ε2": 18}, "interband_ε2": {"0.5 eV": 31, "0.75 eV": 22, "1 eV": 17, "1.25 eV": 15, "1.5 eV": 18, "2 eV": 17, "3 eV": 13, "5 eV": 7.2}, "plasmonic_quality_−ε1/ε2_at_633_nm": 0.02, "colour_CIELAB": {"L*": 76, "a*": 1, "b*": 3, "C*": 3}, "sunlight_absorbed_by_an_opaque_piece_percent": 42, "daylight_through_a_10_nm_film_percent": 28, "width_of_hyperbolic_range_eV": 0.0, "absorption_of_a_small_sphere_in_water_um2_per_um3": {"400 to 700 nm": 17, "700 to 1350 nm": 7.1}, "mean_interband_ε2_from_800_to_2500_nm": 19}, "ground_state": {"method": "r²SCAN", "program": "dft", "energy_above_hull_meV_per_atom": 35, "magnetic_order": "none"}, "notes_on_the_results": {"notes": ["The free electrons' plasma energy is 5.71 eV (5.7 along a, 5.5 along b and 5.9 along c). The mean ε₁ first rises through zero at 2.50 eV, but with an ε₂ of 14 that is too damped to count as a plasmon. The lowest zero that is sharp, or has little loss, is the plasmon at 18.37 eV.", "Up to 8 eV, the mean ε₂ of the transitions between bands has a local peak of 19 at 1.6 eV. It is already over 1 at 0.3 eV, the lowest energy that is looked at, so no onset is given. A clear window, in which it stays under 1 just above the plasmon, is looked for only where the plasmon lies under 5 eV.", "At 633 nm, by axis, ε is −1.6 + 18i along a, 0.01 + 18i along b and 0.32 + 17i along c. Depending on the polarisation, it reflects 54% along a, 52% along b and 51% along c, a contrast of 3 points.", "The absorption of a small sphere of it in water has no strong, clear peak between 0.5 and 5 eV, but rises to 49 μm² per μm³ by 5 eV. The sphere's plasmon needs ε₁ near −3.5 and a small ε₂.", "From 1.74 eV to 2.77 eV, ε₁ is negative for one polarisation and positive for another, and that is the widest of several such stretches. But to count as hyperbolic it has to be larger in size than ε₂ in both, and no such range is 0.05 eV wide. Within that stretch it comes nearest at 2.66 eV, where ε is −0.11 + 14i along a, −0.46 + 14i along b and 0.47 + 14i along c.", "The remaining notes are on the crystal's structure and ground state.", "The crystal lies 35 meV per atom above another structure of this formula, one built by analogy with a form of Mg₂Rh₃Sn, in space group P-3m1."]}, "run_times": {"this_property": ["r²SCAN single point with independent-particle optics (6 atoms, 640 k-points, 160-point k-mesh for the optics, 87 bands, k·p interpolation between the k-points): 65 s on 4 vCPUs (AMD EPYC)."]}}